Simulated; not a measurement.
{"formula": "Ba2MnSe3", "space_group": "Pnma", "property": "dielectric response", "method": {"name": "r²SCAN+rVV10 finite displacements for the vibrations and the Born charges, by forces and Berry phases, and HSE06 perturbation theory for the electronic permittivity, at 0 K, in its magnetic order and averaged over that order's domains", "program": "dft", "known_error": "In our tests of this method on magnetic insulators in which HSE06 gave a value, most of them with a U, the electronic permittivity was typically 5% from the measured one (12 crystals, whose mean errors reached 10%), and the static one typically 7% (15, many measured at room temperature, whose mean errors reached 21%)."}, "notes": ["The indices and the reflectance, at normal incidence, hold well below the gap and above the vibrations, and the polarisability is by Clausius and Mossotti's relation. A single permittivity is a mean over directions, and the single index and the reflectance follow from the mean electronic permittivity. The principal indices are listed lowest first, and the birefringence is their spread.", "Tensors have x along a and y in the plane of a and b, and a Born tensor is that of the atom at its site's listed position, with a row for each direction of the field. An element's sites are numbered in the structure's order.", "The listed frequencies are harmonic, at Γ and transverse, with each degenerate set given once. Stability away from Γ wasn't calculated.", "The remaining notes are on the crystal's structure and ground state.", "Without a U, the gap in r²SCAN+rVV10 of a compound with moments on an open d shell can be several times too narrow.", "r²SCAN+rVV10 can choose the wrong magnetic order, or give one to a crystal that really has none."], "caution": "Some of these results are doubtful; see the notes after them.", "structure": {"cell": {"a": 9.117, "b": 4.46, "c": 17.721}, "sites": [["Ba", "4c", 0.0813, 0.25, 0.2129], ["Ba", "4c", 0.2436, 0.25, 0.9568], ["Mn", "4c", 0.1278, 0.25, 0.6336], ["Se", "4c", -0.0016, 0.25, 0.3996], ["Se", "4c", 0.1827, 0.25, 0.7731], ["Se", "4c", 0.3757, 0.25, 0.572]], "relaxed_in": "r²SCAN+rVV10", "starting_structure": "a measured one from the Crystallography Open Database"}, "values": {"static_permittivity": 11.1, "electronic_permittivity": 5.31, "ionic_permittivity": 5.74, "refractive_index": 2.31, "principal_refractive_indices": [2.291, 2.303, 2.322], "birefringence": 0.03, "reflectance_below_the_gap": 0.156, "electronic_polarisability_Å3_per_formula_unit": 25.4, "static_permittivity_tensor": [[11.3, 0, 0], [0, 10.9, 0], [0, 0, 11.0]], "electronic_permittivity_tensor": [[5.25, 0, 0], [0, 5.39, 0], [0, 0, 5.3]], "born_charges_e": [{"site": "Ba1", "mean": 2.52, "tensor": [[2.53, 0, -0.43], [0, 2.83, 0], [-0.54, 0, 2.19]]}, {"site": "Ba2", "mean": 2.71, "tensor": [[2.78, 0, -0.04], [0, 2.3, 0], [-0.1, 0, 3.06]]}, {"site": "Mn", "mean": 1.74, "tensor": [[1.45, 0, -0.09], [0, 2.13, 0], [-0.09, 0, 1.65]]}, {"site": "Se1", "mean": -2.31, "tensor": [[-2.0, 0, -0.12], [0, -3.03, 0], [-0.13, 0, -1.91]]}, {"site": "Se2", "mean": -2.35, "tensor": [[-2.23, 0, 0.02], [0, -2.16, 0], [-0.08, 0, -2.66]]}, {"site": "Se3", "mean": -2.31, "tensor": [[-2.53, 0, 0.13], [0, -2.07, 0], [0.11, 0, -2.34]]}], "infrared_active_frequencies_cm-1": [41, 57, 61, 72, 75, 88, 89, 93, 94, 95, 97, 105, 108, 115, 117, 126, 128, 133, 145, 151, 156, 165, 194, 211, 214, 218, 220], "permittivity_that_each_adds": [0.01, 0.0, 0.03, 0.01, 0.0, 0.37, 0.16, 0.01, 0.23, 0.94, 0.0, 0.1, 0.36, 0.01, 0.25, 1.19, 0.54, 0.44, 0.21, 0.01, 0.0, 0.06, 0.45, 0.01, 0.06, 0.17, 0.15], "other_optical_frequencies_cm-1": [34, 37, 39, 56, 58, 59, 62, 64, 68, 73, 77, 78, 84, 86, 87, 89, 89, 96, 102, 104, 110, 111, 111, 113, 115, 117, 121, 123, 127, 133, 135, 136, 141, 155, 160, 195, 196, 197, 212, 225, 227, 235], "highest_polar_longitudinal_frequency_cm-1": 237}, "ground_state": {"method": "r²SCAN+rVV10", "program": "dft", "energy_above_hull_meV_per_atom": 0, "magnetic_order": "antiferromagnetic"}, "notes_on_the_results": {"notes": ["Perturbation theory here doesn't take r²SCAN with spin, so the electronic permittivity is HSE06's, on the same structure. The field's k-mesh was a little too coarse. So HSE06's response is corrected by half of the change that PBEsol+U shows from that mesh to a converged one, since HSE06's electronic permittivity changed by about that share in our tests. Uncorrected, the mean electronic permittivity is 5.23.", "Of the 5.74 that the ions add to the mean permittivity, 1.19 comes from the vibration at 126 cm⁻¹ (kinetic energy 64% Se and 36% Ba), 0.94 from that at 95 cm⁻¹ (47% Se, 40% Ba and 13% Mn) and 0.54 from that at 128 cm⁻¹ (82% Se and 15% Ba). The lowest vibration that adds 0.1 or more is at 88 cm⁻¹ (65% Se and 25% Ba), and adds 0.37. The polar vibrations' mean frequency, weighted by what each adds and taken over inverse squares, is 116 cm⁻¹.", "The lowest optical vibration's kinetic energy is 57% Ba and 36% Se, and the highest one's 51% Mn and 45% Se.", "The structure's symmetry forbids piezoelectricity.", "A comparison in PBEsol, with a U of 3.9 eV on Mn, without dispersion forces, on the crystal relaxed again, gave no result. One of its runs stopped before its end. That relaxation, and any run in PBEsol with phonons or Berry phases, count in this record's times, but not in its values."]}, "run_times": {"this_property": ["r²SCAN+rVV10 finite-difference Γ-point phonons with their ground state (48 atoms, 12 k-points, spin-polarised): 4.0 h on 16 vCPUs (AMD EPYC).", "r²SCAN+rVV10 single point with Berry-phase polarisation, 37 runs (48 atoms, 32 k-points, spin-polarised): 27 to 50 min each on 16 vCPUs (AMD EPYC), summing to 22 h.", "HSE06 single point (48 atoms, 4 k-points, spin-polarised): 2.2 min on 16 vCPUs (AMD EPYC).", "HSE06 DFPT permittivity and Born charges with their ground state (48 atoms, 4 k-points, spin-polarised): 5.7 h on 32 vCPUs (AMD EPYC).", "PBEsol+U single point, 3 runs (48 atoms, spin-polarised): from 29 s (8 k-points) to 52 s (36 k-points) on 16 vCPUs (AMD EPYC), summing to 2.1 min.", "PBEsol+U single point with band energies, 4 runs (48 atoms, 36 k-points, spin-polarised): from 55 s (bands at 5 k-points) to 2.7 min (bands at 34 k-points) on 16 vCPUs (AMD EPYC), summing to 7.2 min.", "PBEsol+U DFPT permittivity and Born charges with their ground state (48 atoms, 4 k-points, spin-polarised): 44 min on 16 vCPUs (Intel Xeon).", "PBEsol+U DFPT permittivity and Born charges with their ground state (48 atoms, 12 k-points, 72-point k-mesh for the field's response in a reduced basis, spin-polarised): 64 min on 32 vCPUs (Intel Xeon).", "PBEsol+U relaxation (48 atoms, 8 k-points, spin-polarised, 5 steps): 44 s on 16 vCPUs (AMD EPYC).", "PBEsol+U DFPT Γ-point phonons, permittivity and Born charges with their ground state, unfinished (48 atoms, 12 k-points, spin-polarised): 82 min on 32 vCPUs (AMD EPYC).", "Together these used 696 vCPU-hours."]}}